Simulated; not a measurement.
{"material": "amorphous B₅₉H₄₁ at 1.820 g/cm³", "nominal_atomic_percent": {"B": 59.0, "H": 41.0}, "how_its_cells_were_made": "Learned potentials (NEPs) cooled 6 melts of about 141 atoms (starting temperature 2100 to 2500 K) at 4.6 to 22 K/ps, at the stated density. Of several coolings of each, the amorphous one of lowest energy was annealed by the learned potential PET-MAD. The amorphous ones were 6 from NEP89. VASP, in r²SCAN+rVV10 without spin, then relaxed each glass's atoms at 0 K. Springs hindered gas molecules from forming while it was hot. The density is an input. So fast a quench leaves far more dangling bonds than a real film has, and the composition may really crystallise or unmix.", "remarks": ["Some of these results are doubtful; see the notes after them."], "cell": "Number 2 of 4. One cell's values scatter about the glass's.", "atoms_in_the_cell": {"B": 84, "H": 58}, "structure": {"method": "A learned potential's quench, last relaxed in r²SCAN+rVV10 by our DFT code.", "cubic_cell_side_angstrom": 9.589, "positions_angstrom": {"B": [[3.07, 4.6, 6.76], [5.43, 1.56, 4.99], [9.42, 0.26, 0.11], [8.33, 3.62, 1.7], [4.97, 3.85, 2.2], [8.91, 4.86, 8.76], [8.9, 5.34, 2.02], [5.12, 6.51, 1.02], [5.31, 8.63, 6.05], [7.84, 6.37, 9.18], [6.45, 2.8, 9.08], [9.57, 3.39, 6.43], [1.22, 2.59, 5.4], [1.16, 7.92, 1.81], [0.73, 4.81, 3.59], [6.9, 9.22, 6.61], [7.42, 4.7, 2.68], [0.9, 7.14, 0.32], [6.74, 3.95, 0.99], [7.46, 9.35, 3.03], [3.91, 3.06, 0.99], [2.85, 3.1, 6.01], [8.16, 0.74, 4.24], [8.3, 9.43, 5.7], [3.72, 8.68, 0.87], [1.57, 3.58, 7.1], [4.51, 5.59, 2.32], [2.31, 4.31, 3.43], [8.39, 7.12, 1.22], [0.24, 4.76, 7.39], [1.89, 8.89, 7.8], [0.1, 5.81, 4.81], [0.16, 6.17, 6.44], [4.87, 0.51, 3.77], [0.95, 0.12, 1.62], [2.61, 2.92, 4.34], [3.35, 4.52, 9.52], [6.71, 7.09, 1.0], [7.49, 7.92, 5.44], [9.53, 4.33, 0.7], [0.78, 0.56, 8.32], [6.1, 5.41, 1.85], [4.56, 8.53, 4.48], [5.58, 0.69, 6.45], [1.72, 5.75, 7.02], [5.52, 2.69, 0.94], [6.56, 1.13, 3.75], [4.28, 4.59, 7.96], [6.26, 5.66, 0.06], [2.65, 0.61, 0.88], [4.98, 8.98, 9.3], [4.61, 3.13, 8.96], [4.26, 0.35, 5.39], [7.45, 6.46, 2.55], [9.35, 5.97, 0.37], [8.3, 3.45, 9.54], [5.78, 3.74, 7.74], [9.41, 8.42, 0.94], [7.23, 7.71, 3.69], [5.9, 7.51, 4.77], [1.29, 1.26, 0.18], [8.79, 4.83, 5.99], [3.51, 6.03, 0.93], [2.46, 0.67, 8.66], [3.24, 8.58, 8.83], [5.43, 8.19, 1.25], [2.56, 8.93, 2.03], [4.54, 7.71, 8.16], [5.85, 8.72, 3.29], [1.45, 6.76, 5.53], [1.07, 3.15, 3.66], [7.09, 1.2, 5.62], [8.57, 8.68, 4.2], [2.91, 5.97, 5.78], [1.8, 7.47, 8.63], [3.39, 4.48, 1.71], [5.8, 5.42, 7.91], [2.53, 7.38, 0.81], [7.12, 4.51, 8.73], [2.08, 5.81, 4.21], [4.55, 6.09, 8.93], [0.31, 8.49, 8.68], [9.41, 3.79, 4.72], [3.39, 4.45, 4.95]], "H": [[3.61, 7.88, 4.25], [8.54, 2.62, 2.28], [3.57, 2.31, 6.47], [8.33, 0.72, 0.1], [2.08, 8.87, 6.65], [0.8, 2.45, 2.76], [5.27, 1.19, 7.46], [7.61, 4.89, 6.02], [3.1, 1.34, 7.96], [7.17, 9.04, 7.76], [8.97, 1.51, 3.89], [5.97, 3.21, 6.72], [5.15, 3.36, 3.25], [0.61, 0.67, 2.6], [1.23, 2.4, 0.42], [4.98, 8.29, 2.41], [5.31, 0.48, 9.05], [3.21, 2.05, 3.85], [2.77, 8.98, 3.18], [1.5, 7.91, 5.29], [4.4, 6.15, 3.34], [0.44, 5.55, 2.57], [8.64, 2.42, 9.11], [1.73, 2.97, 8.08], [1.02, 1.42, 5.48], [7.73, 7.1, 8.27], [9.23, 7.11, 6.88], [3.79, 6.72, 5.87], [8.99, 6.49, 4.18], [8.44, 3.32, 4.27], [7.71, 9.57, 1.91], [2.21, 4.37, 2.12], [7.71, 6.97, 6.05], [7.47, 2.2, 6.09], [6.64, 2.04, 2.99], [9.26, 9.5, 6.36], [2.13, 6.33, 8.1], [0.89, 7.36, 2.79], [0.09, 8.42, 3.96], [4.7, 7.76, 6.88], [0.29, 1.2, 7.48], [4.26, 0.92, 2.86], [7.04, 4.28, 3.71], [5.7, 8.15, 8.58], [3.14, 0.54, 5.68], [4.1, 2.2, 8.47], [5.6, 6.36, 4.89], [5.18, 2.71, 4.98], [2.45, 6.61, 3.43], [6.83, 1.72, 8.79], [1.02, 3.94, 0.83], [4.54, 4.56, 4.7], [5.69, 1.57, 1.27], [8.92, 2.56, 6.93], [6.21, 6.13, 7.07], [9.02, 8.16, 8.0], [3.27, 1.97, 1.29], [2.25, 4.46, 9.15]]}}, "density": {"method": "It's an input.", "g_per_cm3": 1.82}, "pressure": {"method": "The static pressure at that density, in r²SCAN+rVV10 by our DFT code.", "known_error": "It was within 1.5 GPa of VASP's in 19 films. It depends on the quench, and isn't a prediction of a deposited film's stress.", "caution": "Some of these results are doubtful; see the notes after them.", "gpa": 13.2, "notes_on_the_results": {"caution": ["At this density the quenched network is strongly compressed, so the values below aren't those of a film that is free of stress."]}}, "thermal_conductivity": {"method": "Calculated by the harmonic theory of Allen and Feldman, in r²SCAN+rVV10 without spin, by our plane-wave PAW DFT code. That relaxed the cell's atoms again at its volume, to 0.003 eV/Å, and found its force constants by perturbation theory, at 500 eV and the k-point (¼, ¼, ¼). They were interpolated to 4×4×4 wavevectors, with the long-ranged forces of the Born charges. A mode's diffusivity sums its couplings to the others by the heat flux, and we gave that sum's delta function a Gaussian's standard deviation of 2 meV, which is four spacings of the lower half of the modes. The modes have Bose–Einstein statistics, and the structure is frozen at every temperature. Anharmonicity, the long free paths of sound waves, any electrons' heat and a film's interfaces are left out.", "known_error": "It failed its check, and can read far too low. For 17 films of silicon nitride, silicon and carbon at room temperature, it gave a median 0.7 of the measured value, and 0.4 to 1.0 for eight in ten. It told them apart no better than one constant does. Hydrogenated silicon came out at a third of the measured value, and a bulk diamond-like carbon at under a tenth. Three carbon films read 0.8 to 1.5 at room temperature, and 0.4 to 0.9 at 100 K.", "cautions": ["Some of these results are doubtful; see the notes after them."], "at_300_k_w_per_m_k": 0.741, "along_x_y_and_z_at_300_k_w_per_m_k": [0.874, 0.64, 0.711], "by_temperature_w_per_m_k": {"100 K": 0.302, "150 K": 0.425, "200 K": 0.539, "250 K": 0.646, "300 K": 0.741, "400 K": 0.89, "500 K": 0.99, "600 K": 1.06}, "notes_on_the_results": {"cautions": ["In this cell, halving or doubling the Gaussian changes the value at 300 K by 11%.", "In this cell, halving or doubling the Gaussian changes the value at 100 K by 29%."]}}, "dielectric_response": {"method": "Perturbation theory in r²SCAN+rVV10 by our DFT code, on a shifted 2×2×2 mesh, with the ions' part from the harmonic modes at Γ. One soft mode can dominate that part in a cell.", "known_error": "These weren't checked against measurements, and defect levels in a quenched cell's gap can inflate them. In 16 cells the electronic constant was a median 7% above that of a method in VASP, and the static one 11%.", "electronic_dielectric_constant": 6.85, "static_dielectric_constant": 8.43, "mean_born_charges_e": {"B": 0.14, "H": -0.2}}, "notes_on_the_results": {"remarks": ["At this density 2 of the 6 melts ended with a large hole, or with no network that runs through the cell in all three directions, and are left out."]}, "run_times": ["r²SCAN+rVV10 relaxation, perturbation theory with a field and Allen–Feldman sums in our DFT code (142 atoms): 320 s on 16 vCPUs (AMD EPYC)."]}